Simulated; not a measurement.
{"formula": "Ba3Zn2In4", "space_group": "C2/m", "property": "plasma frequency and Fermi velocity", "method": {"name": "r²SCAN", "program": "The DFT code and BoltzTraP2 26.3.1", "known_error": "In our tests on 28 metals, its plasma frequencies missed the measured ones by 13% in the median and were mostly too high, most of all in the magnets Fe and FeSn, at 1.7 and 2.6 times the measured."}, "notes": ["BoltzTraP2 interpolated the bands from 614 irreducible k-points. The sums over the Fermi surface are at 300 K, without spin–orbit coupling. The plasma frequency is Drude's, unscreened. All electrons are taken to have one mean free path λ, which isn't calculated. Correlations that make electrons heavier are left out."], "values": {"plasma_frequency_eV": 1.81, "rms_fermi_velocity_1e5_m_per_s": 4.52, "resistivity_times_mean_free_path_1e-16_ohm_m2": 78.3, "lowest_plasma_frequency_eV": 1.47, "highest_plasma_frequency_eV": 2.02, "resistivity_times_mean_free_path_along_best_axis_1e-16_ohm_m2": 66.2, "resistivity_times_mean_free_path_along_worst_axis_1e-16_ohm_m2": 107}, "structure": {"cell": {"a": 12.146, "b": 5.04, "c": 9.83, "beta": 110.47}, "sites": [["Ba", "2a", 0, 0, 0], ["Ba", "4i", 0.3204, 0, 0.3511], ["Zn", "4i", 0.4071, 0, 0.7328], ["In", "4i", 0.0193, 0, 0.354], ["In", "4i", 0.2565, 0, 0.9139]], "relaxed_in": "r²SCAN", "starting_structure": "a calculated one from the Alexandria database"}, "ground_state": {"method": "r²SCAN", "program": "dft", "energy_above_hull_meV_per_atom": 41, "magnetic_order": "none"}, "notes_on_the_results": {"notes": ["The plasma frequency is 2.02 eV at 20° from a, 1.89 along b and 1.47 at 20° from the normal to the ab plane, with a root mean square of 1.81. On their own k-mesh, these sums have 0.19 states per eV and atom at the Fermi level.", "The resistivity times λ is 66.2 × 10⁻¹⁶ Ω m² at 3° from a, 72.1 along b and 107 at 3° from the normal to the ab plane, with a harmonic mean of 78.3."]}, "run_times": {"this_property": ["r²SCAN single point with band energies, 5 runs (9 atoms, 180 k-points): from 11 s (bands at 82 k-points) to 23 s (bands at 614 k-points) on 16 vCPUs (AMD EPYC), summing to 91 s.", "BoltzTraP2, band interpolation and Boltzmann transport, 3 runs (9 atoms, 5 bands): from 3 s (209 irreducible k-points) to 5 s (614 irreducible k-points) on 4 vCPUs (AMD EPYC), summing to 12 s.", "Together these used 25 vCPU-minutes."]}}